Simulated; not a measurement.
{"formula": "K2Na2Sb2F10·3H2O", "space_group": "Cmcm", "property": "spin–orbit splittings at the band edges", "method": {"name": "r²SCAN with spin–orbit coupling", "program": "dft", "known_error": "In our tests on 11 semiconductors with no atom heavier than tellurium, r²SCAN's split-off energies were typically 5% under the measured ones (in Carrier and Wei, arXiv:cond-mat/0403409), while its gaps are usually too narrow, and its spin splittings have had only one test against measurement (Sakano et al., arXiv:1205.3005)."}, "notes": ["The bands, and so the gap, were made self-consistent with spin–orbit coupling, with no atom moved.", "The crystal has an inversion, which with time reversal keeps every level twofold, so no band's spins are split.", "Coordinates of k are in the reciprocal axes of the conventional cell.", "The remaining notes are on the crystal's structure and ground state.", "The gap in r²SCAN is typically 20 to 30% too narrow, by our tests."], "structure": {"cell": {"a": 8.488, "b": 8.591, "c": 17.303}, "sites": [["K", "8e", 0.2379, 0, 0], ["Na", "8f", 0, 0.2598, 0.1164], ["Sb", "8f", 0, 0.259, 0.6319], ["O", "4c", 0, 0.3223, 0.25], ["O", "8g", 0.2376, 0.0152, 0.25], ["H", "8g", 0.0923, 0.3907, 0.25], ["H", "16h", 0.169, 0.0268, 0.2056], ["F", "8f", 0, 0.0055, 0.6282], ["F", "8f", 0, 0.2149, 0.5185], ["F", "8f", 0, 0.4826, 0.5893], ["F", "16h", 0.2384, 0.2527, 0.6033]], "relaxed_in": "r²SCAN", "starting_structure": "a measured one from the Crystallography Open Database"}, "values": {"r²SCAN_gap_without_the_coupling_eV": 5.23, "r²SCAN_gap_with_the_coupling_eV": 5.2, "valence_top_at": "near k = (0, 1, 0.33)", "conduction_bottom_at": "zone-boundary point k = (0.5, 0.5, 0)", "valence_spin_splitting_meV": 0, "valence_spin_splitting_coefficient_α_eV_Å": 0, "conduction_spin_splitting_meV": 0, "conduction_spin_splitting_coefficient_α_eV_Å": 0}, "ground_state": {"method": "r²SCAN", "program": "dft", "energy_above_hull_meV_per_atom": 0, "magnetic_order": "none"}, "notes_on_the_results": {"notes": ["Without the coupling, neither edge is a threefold level that lies clear of the other bands, so no split-off energy is given.", "The remaining notes are on the crystal's structure and ground state.", "The crystal's relaxation began in space group P2_1/m with 50 atoms in the primitive cell, and ended within 0.03 Å of the higher symmetry of space group Cmcm."]}, "run_times": {"this_property": ["r²SCAN+SOC single point with band energies (50 atoms, 16 k-points, with a search for the band edges over many further k-points): 41 s on 16 vCPUs (AMD EPYC)."]}}